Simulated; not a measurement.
{"formula": "Ni3Al4", "space_group": "Ia-3d", "property": "orbital make-up of the electronic states", "method": {"name": "r²SCAN, with Löwdin's projections of the states", "program": "our DFT code", "known_error": "In our tests on 61 crystals, our DFT code and VASP agreed within 0.05 eV on a centre and 1 point on a share nine times in ten, but another choice of orbitals often changes a share by 10 to 60% of itself, and typically moves a centre by 0.1 eV, or by 0.3 for an early metal's d and 0.7 for a metal's p."}, "notes": ["Our DFT code projects the states on free atoms' orbitals, made orthogonal by Löwdin's method, and our own script averages over energy, so counts and shares are approximate.", "A shell's centre is the mean energy of the middle 80% of its filled states, over all its element's atoms, and its marks are the means around their 10% and 90% points. Its count includes its share of the bonds, so a formally empty shell has one too.", "Energies are from the Fermi level, and states are counted down to −12 eV, or −17 for Al 3p. A shell may have gaps between its marks, so its centre is a mean and needn't be a level. Weight in a distant band can pull a mark far out, and the centre too.", "Densities of states are of both spins, and are converged to about 5%, except beside narrow peaks and in dips. Those at the Fermi level are averaged over about 0.1 eV, so beside a steep edge they take in its tail.", "The rest of the states lies in shells that aren't named, such as most elements' outer s, or in no orbital, as between the atoms. Most metals' empty p shells aren't projected on, so their neighbours' counts and shares take in part of that weight."], "values": {"filled_shells": {"Ni 3d": {"electrons_per_atom": 8.9, "centre_eV": -2.59, "lower_mark_eV": -4.2, "upper_mark_eV": -1.4}, "Al 3p": {"electrons_per_atom": 2.3, "centre_eV": -4.22, "lower_mark_eV": -8.3, "upper_mark_eV": -1.1}}, "states_at_the_fermi_level_per_eV_per_atom": 0.32, "mean_states_per_eV_per_atom_in_ranges_from_the_fermi_level": {"−1.5 to 0 eV": 0.44, "−0.3 to 0 eV": 0.32, "0 to 0.3 eV": 0.26, "0 to 1.5 eV": 0.26}, "shares_at_the_fermi_level_percent": {"Ni 3d": 50, "Al 3p": 39, "the rest": 11}, "states_at_the_fermi_level_per_eV_per_atom_of_its_element": {"Ni 3d": 0.38, "Al 3p": 0.22}}, "structure": {"cell": {"a": 11.317}, "sites": [["Ni", "48g", 0.125, 0.3688, 0.8812], ["Al", "16a", 0, 0, 0], ["Al", "48f", 0.0083, 0, 0.25]], "relaxed_in": "r²SCAN", "starting_structure": "a calculated one from the Materials Project"}, "ground_state": {"method": "r²SCAN", "program": "our DFT code", "energy_above_hull_meV_per_atom": 0, "magnetic_order": "none"}, "notes_on_the_results": {"notes": ["Within 1.5 eV of the Fermi level the density of states, per eV and atom and averaged over about 0.1 eV, is highest (0.83) at −1.40 eV. Within 1.5 eV of the Fermi level it is lowest (0.12) at the upper end of that range."]}, "run_times": {"this_property": ["Our DFT code, r²SCAN single point with density of states (56 atoms, 5×5×5 k-mesh, 8×8×8 k-mesh for the density of states): 53 s on 16 vCPUs (AMD EPYC)."]}}